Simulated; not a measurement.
{"formula": "AgPdPtF6", "space_group": "P4_2nm", "property": "magnetic ordering temperature, exchange couplings and magnons", "method": {"name": "r²SCAN fit to collinear orders' energies, with a classical Monte Carlo", "program": "The DFT code and UppASD 6.0.2", "known_error": "On insulators in our tests, it came within a quarter of the measured ordering temperature for 8 of 17, and was mostly too high."}, "notes": ["The couplings are from the energies of collinear orders, with the relaxed crystal held. 12 runs were made, in cells of up to 36 atoms. The k-meshes have 32 to 64 points.", "The Curie–Weiss temperature is much rougher than an ordering temperature, and can have the wrong sign where couplings compete.", "A coupling's neighbours are the number of such pairs that an atom of its first site has, on average.", "With the same couplings, quantum spins S would have mean-field and Curie–Weiss temperatures (S + 1)/S times as large as these classical ones.", "The values leave out spin–orbit coupling.", "The remaining notes are on the crystal's structure and ground state.", "r²SCAN can choose the wrong magnetic order, or give one to a crystal that really has none."], "caution": "Some of these results are doubtful; see the notes after them.", "structure": {"cell": {"a": 5.021, "c": 10.644}, "sites": [["Ag", "2a", 0, 0, 0], ["Pd", "2a", 0, 0, 0.3272], ["Pt", "2a", 0, 0, 0.6682], ["F", "4c", 0.1746, 0.1746, 0.5231], ["F", "4c", 0.1875, 0.1875, 0.8102], ["F", "4c", 0.2224, 0.2224, 0.1702]], "relaxed_in": "r²SCAN", "starting_structure": "a calculated one from the Alexandria database"}, "values": {"curie_temperature_K": 112, "mean_field_temperature_K": 142, "curie_weiss_temperature_K": 142, "model_keeps_the_order": true, "magnon_bandwidth_meV": 121, "spin_wave_stiffness_meV_Å2": 431, "exchange_stiffness_pJ_per_m": 1.3, "mean_spins_with_what_they_induce_μB": {"Pd": 1.0}, "chief_couplings": [{"pair": "Pd–Pd", "distance_Å": 5.02, "neighbours": 4, "J_meV": 1.88}, {"pair": "Pd–Pd", "distance_Å": 6.4, "neighbours": 4, "J_meV": 5.68}, {"pair": "Pd–Pd", "distance_Å": 6.4, "neighbours": 4, "J_meV": 0.98}, {"pair": "Pd–Pd", "distance_Å": 7.1, "neighbours": 2, "J_meV": 1.25}]}, "ground_state": {"method": "r²SCAN", "program": "dft", "energy_above_hull_meV_per_atom": 111, "magnetic_order": "ferromagnetic"}, "notes_on_the_results": {"notes": ["They are fitted to E = −Σ J e·e over pairs of unit vectors, so a positive J favours parallel spins. There are 4 couplings, out to 7.1 Å, which take in those of longer bonds. The fit has no separate term for one bond within that reach, at 7.10 Å, so its coupling is either missing or taken in by others. The fit misses the energies by 0.69 meV per spin, where those energies span 31 meV per spin. So large a misfit could hide weak couplings that matter, so the results are rough.", "All of one atom's couplings add up to: Pd +36.7 meV.", "In the model this order is stable against every small turn, so no spiral, canting or other order lies lower.", "The magnons are from linear spin-wave theory without anisotropy. Their stiffness is the geometric mean of three principal values that run from 330 to 750 meV Å².", "The remaining notes are on the crystal's structure and ground state.", "Without a U, the gap in r²SCAN of a compound with moments on an open d shell can be several times too narrow."]}, "run_times": {"this_property": ["r²SCAN single point, 2 runs (18 atoms, 64 k-points, spin-polarised): 39 to 59 s each on 4 vCPUs (Intel Xeon).", "r²SCAN single point, 10 runs (36 atoms, spin-polarised): from 15 s to 62 s (both of those: 32 k-points) on 16 vCPUs (Intel Xeon), summing to 6.1 min.", "UppASD, classical Heisenberg Monte Carlo temperature scan with the model's ground state and spin waves (2 spins and 14 couplings per cell, supercells of some thousands of spins): 20 s on 16 vCPUs (AMD EPYC).", "Together these used 1.8 vCPU-hours."]}}